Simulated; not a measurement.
{"subject": "A step of wet etching: the Si–N bond of Si(NH₂)₃–NH₂, attacked in water by water, helped by acetic acid, with 3 further water molecules", "context": "The cluster is a free molecule that stands for one site of silicon nitride, with no lattice to hold it. The etchant is met in etchants and developers with acetic acid. Clusters and etchants are crossed systematically, so this needn't be a workable etch, and one step's rate isn't a film's etch rate.", "cluster_smiles": "N[Si:1](N)(N)[NH2:2]", "etchant_smiles": "[OH2:3].CC(O)=O", "numbered_atoms": "1 is the centre, 2 leaves it, and 3 or an atom like it attacks. Protons on N, O, S and halogens are free to move, so the names are of the starting forms.", "total_charge": 0, "method": {"search": "A learned potential (OrbMol-v2), with a correction for the solvent that we fitted to DFT, searched at random for the complexes, intermediates and saddles, with protons passing directly or by way of the other molecules. It kept only paths on which the named etchant breaks the named bond, though a water may bind the centre too, and which leave the cluster's other bonds whole. So an attack by another of the molecules, on another bond or on a capping group may be faster. Most of that search ran on a quicker network that we taught to copy the potential, which then refined the lowest. All structures are closed shells, so no path by way of radicals, or of the solid's own electrons and holes, was searched.", "structures_and_vibrations": "B3LYP-D4 in PySCF, in a C-PCM continuum of water with SMD's radii (but at least 2 Å for metals), then converged the lowest candidates, followed each saddle downhill to both its ends by relaxations in short steps, and gave the vibrations, by differences of its forces. Its basis is def2-SVP on H to F, and def2-TZVP on heavier atoms without the main groups' f functions, with diffuse functions on N, chalcogens and halogens. Every structure, vibration and energy here is from DFT or beyond. ", "energies": "Final energies are single points by PySCF, in the def2-TZVPD basis with density fitting, in SMD's continuum of water at 25 °C, with SMD18's radii for Br and I and at least 2 Å for each metal. Elements past Kr have def2's scalar-relativistic core potentials, and there is no other relativity, no spin–orbit coupling and no counterpoise correction. The second continuum is C-PCM, with 1.2 times the van der Waals radii (1.32 Å for H, and at least 2.4 Å for metals) and no surface tensions. The values in a vacuum are on the same structures. There most ions with two or more negative charges don't bind their last electrons, which only the basis holds in. CCSD(T) is a composite estimate of its basis limit in a vacuum, with ωB97M-V's solvation energy added: Hartree–Fock in quadruple zeta, MP2's correlation extrapolated from triple and quadruple zeta (both by PySCF), and Psi4's DLPNO-CCSD(T) less its local MP2 in triple zeta, with its normal cut-offs, but for a tight one on pairs and looser ones on triples. The bases are jun-cc-pV(n+d)Z for H, B to F and Al to Cl, cc-pwCVnZ for the d block, and aug-cc-pwCVnZ less its highest diffuse shell for the heavier p block, with core potentials from Cu on. The d block's outer cores and the heavier p block's d shells are correlated, and other cores are frozen. On 14 small reactions of ours, the local approximation was 0.014 eV (0.6% of their mean size) from canonical CCSD(T) on average, and at most 0.04 eV (3%), and bound every complex a little too weakly.", "charges_and_bond_orders": "Charges, Wiberg's bond orders (both in intrinsic atomic orbitals) and frontier levels are ωB97M-V's in SMD. Atoms are numbered by their lines in that point's own structure, and angles are in degrees.", "free_energies": "A free energy adds to each method's energy the zero-point and thermal terms of a rigid rotor and harmonic oscillator, with Grimme's free-rotor entropy for soft modes, at 1 mol/L. Each state is the lowest arrangement that was found for it, with no symmetry number or entropy of conformers, so values are for one bond. Changes of conformer and of hydrogen bonds, the moves of protons away from an intermediate's centre or within the reactants' and products' complexes, and a metal's uptake of water are all taken to be fast.", "barriers_and_rates": "The barrier is the largest rise in free energy along the path, from the separate reactants, their complex, or any intermediate that is reached before that rise's top. B3LYP-D4, with estimated thermal terms, judges which minima off the path are so reached. But where such a minimum seemed deep enough to raise the barrier, and its way in lay within about 30 kJ/mol of that top, ωB97M-V at 25 °C settles it for all methods. Every method's barrier is along the path that is lowest by ωB97M-V, which needn't be its own lowest. Rates are Eyring's, with no tunnelling or recrossing. The continuum is that of pure water at 25 °C at every temperature, which is a rough stand-in for a hot or concentrated bath, and its own entropy is counted in the energy. Bringing molecules together costs a gas's entropy here, so a barrier from the separate reactants probably grows too fast with temperature, by roughly 15 kJ/mol in 100 K, and these rates give no reliable activation energy."}, "known_errors": "These calculations missed their check against measurements, in every method. On 31 measured rates of molecules in water, ωB97M-V's barriers are 13 kJ/mol (17%) off on average, which is over a hundredfold in rate. It orders 49 of 53 clearly different pairs of molecules' rates rightly, but its differences are about as far off as the measured ones are large. Against 19 etch rates of Si, Ge and their compounds, each taken as one site's barrier, it's 27 kJ/mol (30%) off, and orders only 16 of 21 clear pairs rightly, so it doesn't predict selectivities. Its 22 activation energies are 30 kJ/mol (51%) too low on average. No molecule tested an oxidation, fluoride's attack on Si, or any bond of Si or Ge but Si–O, and nothing tested HfO₂, ZrO₂, a low-k film or any III–V compound but AlN. For Si–N bonds, ωB97M-V's barriers are 38 kJ/mol (40%) too low on average against six etch rates of silicon nitride, and they wrongly make it faster than silica in dilute HF. Water's own path also runs in such a bath, so a barrier above water's doesn't mean that this etchant slows the step. In our own tests, three new searches in place of the one, with an earlier and less thorough way of following them up, moved 102 barriers by 4 kJ/mol (6%) on average, 13 of them by over 10, and by at most 26. Converging and vibrating the structures again in a triple-zeta basis on every atom moved 21 smaller cases' barriers by 1.2 kJ/mol (1.4%) on average, and by at most 4. The forces leave out the grid's response. Adding it, on a finer grid, moved 34 structures' free energies by 0.3 kJ/mol on average (0.4% of a typical barrier), and by at most 3.", "separate_reactants": {"about": "The zero of every level is the cluster alone at 1 mol/L, and the etchant together with its waters at 1 mol/L, each in the continuum. The etchant's waters are arranged as in a further search, for forms with fewer hydrogen bonds, whose softer vibrations lower the free energy. ", "cluster": {"centre": "Si2", "centre's_charge": 1.73, "centre's_neighbours": [{"atoms": "Si2–N5", "group": "NH₂, which leaves", "length_ang": 1.724, "bond_order": 0.8, "charge": -1.06, "hydrogen_bonds_accepted": 0}, {"atoms": "Si2–N1", "group": "NH₂", "length_ang": 1.724, "bond_order": 0.8, "charge": -1.06, "hydrogen_bonds_accepted": 0, "angle_from_the_leaving_atom": 103}, {"atoms": "Si2–N3", "group": "NH₂", "length_ang": 1.724, "bond_order": 0.8, "charge": -1.06, "hydrogen_bonds_accepted": 0, "angle_from_the_leaving_atom": 103}, {"atoms": "Si2–N4", "group": "NH₂", "length_ang": 1.724, "bond_order": 0.8, "charge": -1.06, "hydrogen_bonds_accepted": 0, "angle_from_the_leaving_atom": 123}], "highest_filled_eV": -9.204, "lowest_empty_eV": 0.841}, "etchant_with_its_waters": {"molecules": "C₂H₄O₂ + 4 H₂O", "highest_filled_eV": -10.804, "imaginary_modes_counted_as_real_per_cm": ["11i"]}}, "mechanism": "associative: the centre takes a new group, and the bond breaks afterwards", "lowest_path_found": [{"point": "the reactants' complex", "molecules": "SiH₉N₄⁺ + C₂H₃O₂⁻ + 4 H₂O", "free_energy_at_25_C_kJ_per_mol": {"ωB97M-V": 5.8, "PBE0-D3(BJ)": -6.9, "r²SCAN-D4": -5.9, "LC-ωPBE-D3(BJ)": 1.2, "ωB97M-V in C-PCM": 23.8}, "energy_without_thermal_terms_by_ωB97M-V_kJ_per_mol": -74.1, "centre": "Si2", "centre's_charge": 1.79, "centre's_neighbours": [{"atoms": "Si2–N5", "group": "NH₃, which leaves", "length_ang": 1.832, "bond_order": 0.56, "charge": -0.81, "hydrogen_bonds_accepted": 0}, {"atoms": "Si2–N1", "group": "NH₂", "length_ang": 1.712, "bond_order": 0.83, "charge": -1.02, "hydrogen_bonds_accepted": 1, "angle_from_the_leaving_atom": 101}, {"atoms": "Si2–N3", "group": "NH₂", "length_ang": 1.688, "bond_order": 0.88, "charge": -1.05, "hydrogen_bonds_accepted": 0, "angle_from_the_leaving_atom": 111}, {"atoms": "Si2–N4", "group": "NH₂", "length_ang": 1.709, "bond_order": 0.83, "charge": -1.02, "hydrogen_bonds_accepted": 1, "angle_from_the_leaving_atom": 103}]}, {"point": "saddle 1", "what": "Between the two ends of its descents, Si2–O12 forms.", "unstable_mode_per_cm": "138i", "that_mode_mostly_changes": ["Si2–O12"], "free_energy_at_25_C_kJ_per_mol": {"ωB97M-V": 25.3, "PBE0-D3(BJ)": 23.6, "r²SCAN-D4": 18.0, "LC-ωPBE-D3(BJ)": 25.4, "ωB97M-V in C-PCM": 38.7}, "energy_without_thermal_terms_by_ωB97M-V_kJ_per_mol": -51.8, "centre": "Si2", "centre's_charge": 1.73, "centre's_neighbours": [{"atoms": "Si2–N5", "group": "NH₃, which leaves", "length_ang": 1.905, "bond_order": 0.5, "charge": -0.78, "hydrogen_bonds_accepted": 0}, {"atoms": "Si2–N1", "group": "NH₂", "length_ang": 1.715, "bond_order": 0.8, "charge": -1.06, "hydrogen_bonds_accepted": 0, "angle_from_the_leaving_atom": 98}, {"atoms": "Si2–N3", "group": "NH₂", "length_ang": 1.731, "bond_order": 0.79, "charge": -1.01, "hydrogen_bonds_accepted": 1, "angle_from_the_leaving_atom": 94}, {"atoms": "Si2–N4", "group": "NH₂", "length_ang": 1.7, "bond_order": 0.87, "charge": -1.03, "hydrogen_bonds_accepted": 0, "angle_from_the_leaving_atom": 95}, {"atoms": "Si2–O12", "group": "OH₂", "length_ang": 2.321, "bond_order": 0.2, "charge": -0.76, "hydrogen_bonds_accepted": 0, "angle_from_the_leaving_atom": 175}]}, {"point": "intermediate 1", "what": "an adduct", "molecules": "SiH₁₁N₄O⁺ + C₂H₃O₂⁻ + 3 H₂O", "free_energy_at_25_C_kJ_per_mol": {"ωB97M-V": 0.1, "PBE0-D3(BJ)": -7.5, "r²SCAN-D4": -15.5, "LC-ωPBE-D3(BJ)": -6.2, "ωB97M-V in C-PCM": 14.9}, "energy_without_thermal_terms_by_ωB97M-V_kJ_per_mol": -81.7, "note": "It's the same molecule as intermediate 6, but for its conformer and any protons away from the centre, with a like group named as the one that leaves. So no saddle need be crossed between them.", "centre": "Si2", "centre's_charge": 1.71, "centre's_neighbours": [{"atoms": "Si2–N5", "group": "NH₃, which leaves", "length_ang": 1.996, "bond_order": 0.43, "charge": -0.77, "hydrogen_bonds_accepted": 0}, {"atoms": "Si2–N1", "group": "NH₂", "length_ang": 1.718, "bond_order": 0.82, "charge": -1.04, "hydrogen_bonds_accepted": 0, "angle_from_the_leaving_atom": 89}, {"atoms": "Si2–N3", "group": "NH₂", "length_ang": 1.755, "bond_order": 0.74, "charge": -1.01, "hydrogen_bonds_accepted": 1, "angle_from_the_leaving_atom": 90}, {"atoms": "Si2–N4", "group": "NH₂", "length_ang": 1.751, "bond_order": 0.74, "charge": -1.01, "hydrogen_bonds_accepted": 1, "angle_from_the_leaving_atom": 89}, {"atoms": "Si2–O11", "group": "OH₂", "length_ang": 1.859, "bond_order": 0.45, "charge": -0.74, "hydrogen_bonds_accepted": 0, "angle_from_the_leaving_atom": 179}], "imaginary_modes_counted_as_real_per_cm": ["49i", "26i"]}, {"point": "saddle 2", "what": "Between the two ends of its descents, H33 moves from O13 to O10.", "unstable_mode_per_cm": "738i", "that_mode_mostly_changes": ["O13–H33", "O10–H33"], "free_energy_at_25_C_kJ_per_mol": {"ωB97M-V": -3.6, "PBE0-D3(BJ)": -11.5, "r²SCAN-D4": -20.4, "LC-ωPBE-D3(BJ)": -8.6, "ωB97M-V in C-PCM": 5.8}, "energy_without_thermal_terms_by_ωB97M-V_kJ_per_mol": -82.2, "note": "By ωB97M-V, with the thermal terms, it lies under a neighbouring minimum, and so is no barrier from that side.", "centre": "Si2", "centre's_charge": 1.71, "centre's_neighbours": [{"atoms": "Si2–N5", "group": "NH₃, which leaves", "length_ang": 2.029, "bond_order": 0.4, "charge": -0.77, "hydrogen_bonds_accepted": 0}, {"atoms": "Si2–N1", "group": "NH₂", "length_ang": 1.723, "bond_order": 0.81, "charge": -1.04, "hydrogen_bonds_accepted": 0, "angle_from_the_leaving_atom": 87}, {"atoms": "Si2–N3", "group": "NH₂", "length_ang": 1.761, "bond_order": 0.73, "charge": -1.01, "hydrogen_bonds_accepted": 1, "angle_from_the_leaving_atom": 89}, {"atoms": "Si2–N4", "group": "NH₂", "length_ang": 1.753, "bond_order": 0.74, "charge": -1.01, "hydrogen_bonds_accepted": 1, "angle_from_the_leaving_atom": 89}, {"atoms": "Si2–O13", "group": "OH₂", "length_ang": 1.813, "bond_order": 0.49, "charge": -0.8, "hydrogen_bonds_accepted": 0, "angle_from_the_leaving_atom": 179}], "other_changing_bonds": [{"atoms": "O10–H33", "length_ang": 1.213, "bond_order": 0.42}, {"atoms": "O13–H33", "length_ang": 1.209, "bond_order": 0.42}]}, {"point": "intermediate 2", "what": "an adduct", "molecules": "SiH₁₀N₄O + C₂H₄O₂ + 3 H₂O", "free_energy_at_25_C_kJ_per_mol": {"ωB97M-V": -7.5, "PBE0-D3(BJ)": -11.6, "r²SCAN-D4": -19.4, "LC-ωPBE-D3(BJ)": -11.0, "ωB97M-V in C-PCM": 3.3}, "energy_without_thermal_terms_by_ωB97M-V_kJ_per_mol": -91.0, "note": "It's the same molecule as intermediate 3, but for its conformer and any protons away from the centre, with a like group named as the one that leaves. So no saddle need be crossed between them.", "centre": "Si2", "centre's_charge": 1.72, "centre's_neighbours": [{"atoms": "Si2–N5", "group": "NH₃, which leaves", "length_ang": 2.073, "bond_order": 0.37, "charge": -0.77, "hydrogen_bonds_accepted": 0}, {"atoms": "Si2–N1", "group": "NH₂", "length_ang": 1.727, "bond_order": 0.81, "charge": -1.04, "hydrogen_bonds_accepted": 0, "angle_from_the_leaving_atom": 86}, {"atoms": "Si2–N3", "group": "NH₂", "length_ang": 1.765, "bond_order": 0.72, "charge": -1.0, "hydrogen_bonds_accepted": 1, "angle_from_the_leaving_atom": 87}, {"atoms": "Si2–N4", "group": "NH₂", "length_ang": 1.762, "bond_order": 0.71, "charge": -1.01, "hydrogen_bonds_accepted": 1, "angle_from_the_leaving_atom": 86}, {"atoms": "Si2–O11", "group": "OH", "length_ang": 1.762, "bond_order": 0.56, "charge": -0.88, "hydrogen_bonds_accepted": 1, "angle_from_the_leaving_atom": 178}]}, {"point": "intermediate 3", "what": "an adduct", "molecules": "SiH₁₀N₄O + C₂H₄O₂ + 3 H₂O", "free_energy_at_25_C_kJ_per_mol": {"ωB97M-V": -11.3, "PBE0-D3(BJ)": -18.5, "r²SCAN-D4": -24.2, "LC-ωPBE-D3(BJ)": -18.7, "ωB97M-V in C-PCM": -2.0}, "energy_without_thermal_terms_by_ωB97M-V_kJ_per_mol": -86.3, "note": "It's the same molecule as intermediate 2, but for its conformer and any protons away from the centre, with a like group named as the one that leaves. So no saddle need be crossed between them.", "centre": "Si2", "centre's_charge": 1.72, "centre's_neighbours": [{"atoms": "Si2–N5", "group": "NH₂, which leaves", "length_ang": 1.758, "bond_order": 0.73, "charge": -1.0, "hydrogen_bonds_accepted": 1}, {"atoms": "Si2–N1", "group": "NH₂", "length_ang": 1.789, "bond_order": 0.67, "charge": -0.96, "hydrogen_bonds_accepted": 1, "angle_from_the_leaving_atom": 116}, {"atoms": "Si2–N3", "group": "NH₂", "length_ang": 1.722, "bond_order": 0.83, "charge": -1.04, "hydrogen_bonds_accepted": 0, "angle_from_the_leaving_atom": 123}, {"atoms": "Si2–N4", "group": "NH₃", "length_ang": 2.029, "bond_order": 0.4, "charge": -0.77, "hydrogen_bonds_accepted": 0, "angle_from_the_leaving_atom": 87}, {"atoms": "Si2–O12", "group": "OH", "length_ang": 1.769, "bond_order": 0.55, "charge": -0.86, "hydrogen_bonds_accepted": 2, "angle_from_the_leaving_atom": 90}]}, {"point": "saddle 3", "what": "Between the two ends of its descents, H31 moves from O9 to N3.", "unstable_mode_per_cm": "602i", "that_mode_mostly_changes": ["N3–H31", "O9–H31"], "free_energy_at_25_C_kJ_per_mol": {"ωB97M-V": 0.9, "PBE0-D3(BJ)": -11.9, "r²SCAN-D4": -20.1, "LC-ωPBE-D3(BJ)": -5.7, "ωB97M-V in C-PCM": 7.2}, "energy_without_thermal_terms_by_ωB97M-V_kJ_per_mol": -79.7, "centre": "Si2", "centre's_charge": 1.74, "centre's_neighbours": [{"atoms": "Si2–N5", "group": "NH₂, which leaves", "length_ang": 1.749, "bond_order": 0.76, "charge": -1.0, "hydrogen_bonds_accepted": 1}, {"atoms": "Si2–N1", "group": "NH₃", "length_ang": 2.054, "bond_order": 0.38, "charge": -0.77, "hydrogen_bonds_accepted": 0, "angle_from_the_leaving_atom": 87}, {"atoms": "Si2–N3", "group": "NH₂", "length_ang": 1.805, "bond_order": 0.64, "charge": -0.93, "hydrogen_bonds_accepted": 1, "angle_from_the_leaving_atom": 122}, {"atoms": "Si2–N4", "group": "NH₂", "length_ang": 1.812, "bond_order": 0.65, "charge": -1.0, "hydrogen_bonds_accepted": 1, "angle_from_the_leaving_atom": 94}, {"atoms": "Si2–O11", "group": "OH", "length_ang": 1.675, "bond_order": 0.72, "charge": -0.94, "hydrogen_bonds_accepted": 0, "angle_from_the_leaving_atom": 122}], "other_changing_bonds": [{"atoms": "N3–H31", "length_ang": 1.393, "bond_order": 0.34}, {"atoms": "O9–H31", "length_ang": 1.144, "bond_order": 0.5}]}, {"point": "intermediate 4", "what": "an adduct", "molecules": "SiH₁₁N₄O⁺ + C₂H₃O₂⁻ + 3 H₂O", "free_energy_at_25_C_kJ_per_mol": {"ωB97M-V": -54.9, "PBE0-D3(BJ)": -62.3, "r²SCAN-D4": -68.0, "LC-ωPBE-D3(BJ)": -61.0, "ωB97M-V in C-PCM": -44.1}, "energy_without_thermal_terms_by_ωB97M-V_kJ_per_mol": -141.1, "note": "It's the same molecule as intermediate 5, but for its conformer and any protons away from the centre, with a like group named as the one that leaves. So no saddle need be crossed between them.", "centre": "Si2", "centre's_charge": 1.74, "centre's_neighbours": [{"atoms": "Si2–N5", "group": "NH₂, which leaves", "length_ang": 1.716, "bond_order": 0.83, "charge": -1.04, "hydrogen_bonds_accepted": 0}, {"atoms": "Si2–N1", "group": "NH₂", "length_ang": 1.749, "bond_order": 0.75, "charge": -1.02, "hydrogen_bonds_accepted": 1, "angle_from_the_leaving_atom": 124}, {"atoms": "Si2–N3", "group": "NH₃", "length_ang": 1.96, "bond_order": 0.46, "charge": -0.77, "hydrogen_bonds_accepted": 0, "angle_from_the_leaving_atom": 91}, {"atoms": "Si2–N4", "group": "NH₃", "length_ang": 1.98, "bond_order": 0.43, "charge": -0.76, "hydrogen_bonds_accepted": 0, "angle_from_the_leaving_atom": 90}, {"atoms": "Si2–O6", "group": "OH", "length_ang": 1.667, "bond_order": 0.7, "charge": -0.92, "hydrogen_bonds_accepted": 1, "angle_from_the_leaving_atom": 120}]}, {"point": "intermediate 5", "what": "an adduct", "molecules": "SiH₁₁N₄O⁺ + C₂H₃O₂⁻ + 3 H₂O", "free_energy_at_25_C_kJ_per_mol": {"ωB97M-V": -57.5, "PBE0-D3(BJ)": -64.1, "r²SCAN-D4": -71.0, "LC-ωPBE-D3(BJ)": -62.7, "ωB97M-V in C-PCM": -44.5}, "energy_without_thermal_terms_by_ωB97M-V_kJ_per_mol": -147.6, "note": "It's the same molecule as intermediate 4, but for its conformer and any protons away from the centre, with a like group named as the one that leaves. So no saddle need be crossed between them.", "centre": "Si2", "centre's_charge": 1.73, "centre's_neighbours": [{"atoms": "Si2–N5", "group": "NH₃, which leaves", "length_ang": 1.944, "bond_order": 0.47, "charge": -0.77, "hydrogen_bonds_accepted": 0}, {"atoms": "Si2–N1", "group": "NH₂", "length_ang": 1.751, "bond_order": 0.74, "charge": -1.01, "hydrogen_bonds_accepted": 1, "angle_from_the_leaving_atom": 91}, {"atoms": "Si2–N3", "group": "NH₂", "length_ang": 1.716, "bond_order": 0.83, "charge": -1.04, "hydrogen_bonds_accepted": 0, "angle_from_the_leaving_atom": 91}, {"atoms": "Si2–N4", "group": "NH₃", "length_ang": 1.986, "bond_order": 0.43, "charge": -0.76, "hydrogen_bonds_accepted": 0, "angle_from_the_leaving_atom": 179}, {"atoms": "Si2–O11", "group": "OH", "length_ang": 1.671, "bond_order": 0.7, "charge": -0.91, "hydrogen_bonds_accepted": 1, "angle_from_the_leaving_atom": 92}], "imaginary_modes_counted_as_real_per_cm": ["23i"]}, {"point": "saddle 4", "what": "Between the two ends of its descents, Si2–N5 breaks.", "unstable_mode_per_cm": "96i", "that_mode_mostly_changes": ["Si2–N5"], "free_energy_at_25_C_kJ_per_mol": {"ωB97M-V": -20.1, "PBE0-D3(BJ)": -25.5, "r²SCAN-D4": -33.9, "LC-ωPBE-D3(BJ)": -18.9, "ωB97M-V in C-PCM": -13.1}, "energy_without_thermal_terms_by_ωB97M-V_kJ_per_mol": -94.0, "centre": "Si2", "centre's_charge": 1.81, "centre's_neighbours": [{"atoms": "Si2–N5", "group": "NH₃, which leaves", "length_ang": 2.946, "bond_order": 0.08, "charge": -0.86, "hydrogen_bonds_accepted": 0}, {"atoms": "Si2–N1", "group": "NH₂", "length_ang": 1.713, "bond_order": 0.82, "charge": -1.02, "hydrogen_bonds_accepted": 1, "angle_from_the_leaving_atom": 75}, {"atoms": "Si2–N3", "group": "NH₂", "length_ang": 1.691, "bond_order": 0.85, "charge": -1.06, "hydrogen_bonds_accepted": 0, "angle_from_the_leaving_atom": 87}, {"atoms": "Si2–N4", "group": "NH₃", "length_ang": 1.867, "bond_order": 0.52, "charge": -0.79, "hydrogen_bonds_accepted": 0, "angle_from_the_leaving_atom": 167}, {"atoms": "Si2–O11", "group": "OH", "length_ang": 1.622, "bond_order": 0.81, "charge": -0.92, "hydrogen_bonds_accepted": 1, "angle_from_the_leaving_atom": 75}]}, {"point": "the products' complex", "molecules": "SiH₁₀N₃O₂⁺ + C₂H₃O₂⁻ + NH₃ + 2 H₂O", "free_energy_at_25_C_kJ_per_mol": {"ωB97M-V": -95.2, "PBE0-D3(BJ)": -97.9, "r²SCAN-D4": -109.5, "LC-ωPBE-D3(BJ)": -97.3, "ωB97M-V in C-PCM": -86.4}, "energy_without_thermal_terms_by_ωB97M-V_kJ_per_mol": -182.0, "centre": "Si2", "centre's_charge": 1.78, "centre's_neighbours": [{"atoms": "Si2–N5", "group": "NH₃, which leaves", "length_ang": 4.035, "bond_order": 0, "charge": -0.86, "hydrogen_bonds_accepted": 1}, {"atoms": "Si2–N1", "group": "NH₂", "length_ang": 1.711, "bond_order": 0.85, "charge": -1.04, "hydrogen_bonds_accepted": 0}, {"atoms": "Si2–N3", "group": "NH₃", "length_ang": 1.993, "bond_order": 0.41, "charge": -0.76, "hydrogen_bonds_accepted": 0}, {"atoms": "Si2–N4", "group": "NH₃", "length_ang": 1.938, "bond_order": 0.47, "charge": -0.78, "hydrogen_bonds_accepted": 0}, {"atoms": "Si2–O6", "group": "OH", "length_ang": 1.669, "bond_order": 0.69, "charge": -0.96, "hydrogen_bonds_accepted": 0}, {"atoms": "Si2–O12", "group": "OH", "length_ang": 1.669, "bond_order": 0.7, "charge": -0.92, "hydrogen_bonds_accepted": 1}], "imaginary_modes_counted_as_real_per_cm": ["48i"]}], "barrier": {"at_25_C_kJ_per_mol": {"ωB97M-V": 37.3, "PBE0-D3(BJ)": 38.6, "r²SCAN-D4": 37.1, "LC-ωPBE-D3(BJ)": 43.9, "ωB97M-V in C-PCM": 38.7}, "range_over_the_methods_kJ_per_mol": 6.8, "that_range_as_percent_of_ωB97M-V's_barrier": 18, "by_ωB97M-V_it_runs": "from intermediate 5 to saddle 4", "its_parts_by_ωB97M-V_kJ_per_mol": {"energy_in_a_vacuum": -6.9, "the_continuum": 60.6, "zero_point_energy": -12.8, "thermal_enthalpy": 2.1, "minus_T_times_entropy": -5.6}, "the_same_rise_by_the_structures'_B3LYP-D4_kJ_per_mol": 26.1}, "rates": [{"celsius": 25, "barrier_by_ωB97M-V_kJ_per_mol": 37.3, "log10_of_the_rate_per_second_with_1_mol_per_L_of_etchant": {"ωB97M-V": 6.3, "PBE0-D3(BJ)": 6.0, "r²SCAN-D4": 6.3, "LC-ωPBE-D3(BJ)": 5.1, "ωB97M-V in C-PCM": 6.0}}, {"celsius": 80, "barrier_by_ωB97M-V_kJ_per_mol": 37.1, "log10_of_the_rate_per_second_with_1_mol_per_L_of_etchant": {"ωB97M-V": 7.4, "PBE0-D3(BJ)": 7.3, "r²SCAN-D4": 7.5, "LC-ωPBE-D3(BJ)": 6.5, "ωB97M-V in C-PCM": 5.4}}], "another_path": {"mechanism": "associative: the centre takes a new group, and the bond breaks afterwards", "points": ["the reactants' complex", {"point": "saddle 5", "what": "Between the two ends of its descents, Si2–O11 forms.", "unstable_mode_per_cm": "112i", "that_mode_mostly_changes": ["Si2–O11"], "free_energy_at_25_C_kJ_per_mol": {"ωB97M-V": 30.1, "PBE0-D3(BJ)": 25.3, "r²SCAN-D4": 22.2, "LC-ωPBE-D3(BJ)": 27.8, "ωB97M-V in C-PCM": 50.0}, "energy_without_thermal_terms_by_ωB97M-V_kJ_per_mol": -47.2, "centre": "Si2", "centre's_charge": 1.74, "centre's_neighbours": [{"atoms": "Si2–N5", "group": "NH₂, which leaves", "length_ang": 1.732, "bond_order": 0.77, "charge": -1.01, "hydrogen_bonds_accepted": 1}, {"atoms": "Si2–N1", "group": "NH₂", "length_ang": 1.709, "bond_order": 0.84, "charge": -1.04, "hydrogen_bonds_accepted": 0, "angle_from_the_leaving_atom": 117}, {"atoms": "Si2–N3", "group": "NH₂", "length_ang": 1.709, "bond_order": 0.83, "charge": -1.04, "hydrogen_bonds_accepted": 0, "angle_from_the_leaving_atom": 118}, {"atoms": "Si2–N4", "group": "NH₃", "length_ang": 1.875, "bond_order": 0.54, "charge": -0.78, "hydrogen_bonds_accepted": 0, "angle_from_the_leaving_atom": 97}, {"atoms": "Si2–O11", "group": "OH₂", "length_ang": 2.475, "bond_order": 0.16, "charge": -0.77, "hydrogen_bonds_accepted": 0, "angle_from_the_leaving_atom": 82}]}, {"point": "intermediate 6", "what": "an adduct", "molecules": "SiH₁₁N₄O⁺ + C₂H₃O₂⁻ + 3 H₂O", "energy_without_thermal_terms_by_ωB97M-V_kJ_per_mol": -71.0, "note": "It's the same molecule as intermediate 1, but for its conformer and any protons away from the centre, with a like group named as the one that leaves. So no saddle need be crossed between them.", "centre": "Si2", "centre's_charge": 1.71, "centre's_neighbours": [{"atoms": "Si2–N5", "group": "NH₂, which leaves", "length_ang": 1.754, "bond_order": 0.73, "charge": -1.01, "hydrogen_bonds_accepted": 1}, {"atoms": "Si2–N1", "group": "NH₂", "length_ang": 1.728, "bond_order": 0.8, "charge": -1.05, "hydrogen_bonds_accepted": 0, "angle_from_the_leaving_atom": 119}, {"atoms": "Si2–N3", "group": "NH₂", "length_ang": 1.727, "bond_order": 0.8, "charge": -1.05, "hydrogen_bonds_accepted": 0, "angle_from_the_leaving_atom": 117}, {"atoms": "Si2–N4", "group": "NH₃", "length_ang": 1.991, "bond_order": 0.43, "charge": -0.76, "hydrogen_bonds_accepted": 0, "angle_from_the_leaving_atom": 89}, {"atoms": "Si2–O11", "group": "OH₂", "length_ang": 1.876, "bond_order": 0.43, "charge": -0.72, "hydrogen_bonds_accepted": 0, "angle_from_the_leaving_atom": 92}]}, "intermediate 1", "saddle 2", "intermediate 2", "intermediate 3", "saddle 3", "intermediate 4", "intermediate 5", "saddle 4", "the products' complex"], "barrier_at_25_C_kJ_per_mol": {"ωB97M-V": 37.3, "PBE0-D3(BJ)": 38.6, "r²SCAN-D4": 37.1, "LC-ωPBE-D3(BJ)": 43.9, "ωB97M-V in C-PCM": 50.0}}, "ways_into_side_wells": [{"from": "the reactants' complex", "to": "an adduct", "point": "saddle 6", "what": "Between the two ends of its descents, Si2–O9 forms.", "unstable_mode_per_cm": "85i", "that_mode_mostly_changes": ["Si2–O9"], "free_energy_at_25_C_kJ_per_mol": {"ωB97M-V": 39.5, "PBE0-D3(BJ)": 32.0, "r²SCAN-D4": 30.0, "LC-ωPBE-D3(BJ)": 36.7, "ωB97M-V in C-PCM": 57.1}, "energy_without_thermal_terms_by_ωB97M-V_kJ_per_mol": -36.5, "centre": "Si2", "centre's_charge": 1.76, "centre's_neighbours": [{"atoms": "Si2–N5", "group": "NH₃, which leaves", "length_ang": 1.861, "bond_order": 0.55, "charge": -0.79, "hydrogen_bonds_accepted": 0}, {"atoms": "Si2–N1", "group": "NH₂", "length_ang": 1.709, "bond_order": 0.83, "charge": -1.01, "hydrogen_bonds_accepted": 1, "angle_from_the_leaving_atom": 99}, {"atoms": "Si2–N3", "group": "NH₂", "length_ang": 1.716, "bond_order": 0.81, "charge": -1.01, "hydrogen_bonds_accepted": 1, "angle_from_the_leaving_atom": 104}, {"atoms": "Si2–N4", "group": "NH₂", "length_ang": 1.722, "bond_order": 0.81, "charge": -1.01, "hydrogen_bonds_accepted": 1, "angle_from_the_leaving_atom": 99}, {"atoms": "Si2–O9", "group": "O(C)", "length_ang": 2.737, "bond_order": 0.1, "charge": -0.71, "hydrogen_bonds_accepted": 0, "angle_from_the_leaving_atom": 171}]}], "net_reaction": {"about": "That bond's reaction with the neutral reagent, between separate molecules in the continuum with no explicit water, each at 1 mol/L but for water, which is pure. Against eight measured equilibria, ωB97M-V's net reactions are 28 kJ/mol (109%) too favourable for the four in which HF replaces a borate's OH, and 6 (47%) off on average for the rest.", "smiles": "N[Si](N)(N)N + O >> N + N[Si](N)(N)O", "free_energy_at_25_C_kJ_per_mol": {"ωB97M-V": -51.2, "PBE0-D3(BJ)": -48.8, "r²SCAN-D4": -53.6, "LC-ωPBE-D3(BJ)": -48.7, "CCSD(T)": -50.5, "ωB97M-V in C-PCM": -54.9}, "energy_without_thermal_terms_by_ωB97M-V_kJ_per_mol": -41.9}, "other_saddles_or_held_points": {"about": "These are the structures' own B3LYP-D4 energies, with no thermal terms, above the reactants' complex. None is on the paths above.", "list": [{"between": ["an adduct", "a side reaction's product"], "is_a_saddle": true, "energy_kJ_per_mol": 36.6, "changing_bonds_ang": ["Si–N 3.33"]}]}, "starts_in_the_search": 8044, "series": ["Si–NH₂, with NH₂ or OH on the centre, in which what changes is the number of OH groups on the centre", "Si–NH₂, with NH₂ or F on the centre, in which what changes is the number of F groups on the centre", "Si–NH₂, with NH₂ or NHSiH₃ on the centre, in which what changes is the number of NHSiH₃ groups on the centre", "Si(NH₂)₃ bound to N, in which what changes is the group that leaves", "Si(NH₂)₃–NH₂ with each etchant"], "structures_ang": {"the separate cluster": ["N -1.198 -1.166 0.421", "Si 0.000 -0.001 -0.001", "N 0.064 1.573 0.702", "N -0.334 0.322 -1.661", "N 1.466 -0.730 0.536", "H -1.166 -1.616 1.333", "H -2.162 -1.032 0.125", "H -0.646 2.262 0.464", "H 0.356 1.682 1.670", "H -0.529 -0.448 -2.296", "H 0.169 1.063 -2.143", "H 2.333 -0.197 0.517", "H 1.647 -1.711 0.332"], "the reactants' complex": ["N 1.770 2.517 0.566", "Si 1.699 1.118 -0.417", "N 3.132 0.722 -1.218", "N 0.413 1.062 -1.541", "N 1.248 -0.166 0.810", "O -0.399 -1.660 -2.113", "C -3.321 0.515 -0.104", "C -2.284 -0.413 0.496", "O -2.224 -1.608 0.079", "O -1.490 0.059 1.366", "O -0.681 -3.401 1.384", "O 1.430 -2.786 -0.323", "O -0.981 2.750 1.630", "H 1.916 3.412 0.099", "H 2.336 2.489 1.416", "H 3.200 -0.054 -1.873", "H 4.041 0.996 -0.853", "H 0.232 -0.128 1.079", "H -0.518 1.332 -1.220", "H 1.791 -0.093 1.678", "H 1.411 -1.129 0.430", "H -0.081 -0.733 -1.997", "H -1.113 -1.733 -1.446", "H -4.139 -0.043 -0.579", "H -2.824 1.128 -0.875", "H -3.719 1.202 0.657", "H 0.586 1.468 -2.461", "H -0.509 -3.065 2.276", "H -1.251 -2.705 0.954", "H 0.868 -2.482 -1.074", "H 0.767 -3.128 0.323", "H -1.253 1.805 1.545", "H -0.055 2.751 1.302"], "saddle 1": ["N 1.609 -1.216 0.215", "Si 0.120 -1.810 -0.394", "N -1.029 -0.571 -0.767", "N -0.210 -3.454 -0.114", "N 0.638 -2.047 -2.212", "O 1.724 1.919 1.294", "C -1.570 3.092 1.854", "C -1.637 1.576 1.898", "O -2.678 0.990 1.515", "O -0.588 0.956 2.296", "O 0.459 1.817 -1.206", "O -0.678 -1.622 1.777", "O 1.894 0.419 -3.051", "H 1.718 -0.210 0.333", "H 1.998 -1.695 1.024", "H -1.685 -0.277 -0.043", "H -1.530 -0.659 -1.652", "H -0.555 -3.819 0.767", "H -0.153 -4.163 -0.840", "H 1.062 -1.174 -2.593", "H 1.356 -2.774 -2.301", "H 1.912 2.806 1.634", "H 0.901 1.625 1.767", "H -1.084 3.384 0.908", "H -0.958 3.487 2.678", "H -2.574 3.537 1.877", "H -0.128 -2.313 -2.840", "H -0.109 1.023 -1.027", "H 0.963 1.939 -0.369", "H -1.605 -1.887 1.882", "H -0.658 -0.646 2.031", "H 1.424 1.015 -2.411", "H 1.654 0.751 -3.929"], "intermediate 1": ["N -2.115 0.002 -1.584", "Si -0.773 -0.867 -0.956", "N -0.886 -2.545 -0.453", "N 0.801 -0.109 -0.838", "N -0.307 -1.450 -2.807", "O 0.388 -1.163 2.655", "C 0.849 3.732 1.937", "C 0.436 2.280 1.795", "O 1.243 1.372 2.127", "O -0.725 2.060 1.308", "O -1.235 -0.324 0.760", "O 0.591 2.543 -1.766", "O 1.501 -3.057 0.934", "H -2.239 0.218 -2.568", "H -2.692 0.592 -0.992", "H -1.004 -3.255 -1.174", "H -1.557 -2.740 0.290", "H 1.150 0.085 0.101", "H 1.566 -0.487 -1.395", "H -1.083 -1.934 -3.272", "H 0.492 -2.092 -2.831", "H 0.926 -1.818 2.153", "H 0.803 -0.277 2.495", "H 0.025 4.326 2.360", "H 1.060 4.132 0.931", "H 1.749 3.837 2.557", "H 0.647 1.600 -1.447", "H -0.730 -0.789 1.496", "H -1.046 0.698 0.978", "H 0.094 2.994 -1.067", "H -0.057 -0.657 -3.409", "H 1.462 -3.957 1.289", "H 0.666 -2.952 0.394"], "saddle 2": ["N -0.103 -0.900 -1.005", "Si -0.178 -1.201 0.690", "N 1.245 -1.845 1.503", "N -1.702 -1.004 1.533", "N -0.728 -3.101 0.237", "O -3.289 0.732 -0.069", "C -1.122 3.731 -1.916", "C -0.316 2.715 -1.144", "O 0.786 2.312 -1.559", "O -0.863 2.298 -0.044", "O 3.331 -1.402 -0.309", "O 2.710 1.280 0.169", "O 0.279 0.501 1.112", "H 0.278 -0.032 -1.369", "H -0.148 -1.619 -1.718", "H 1.581 -1.297 2.295", "H 1.246 -2.826 1.778", "H -2.240 -1.829 1.792", "H -2.798 0.052 0.462", "H -0.908 -3.673 1.067", "H -0.011 -3.594 -0.305", "H -1.584 -3.126 -0.326", "H -2.613 1.426 -0.186", "H -1.368 4.582 -1.262", "H -0.577 4.082 -2.800", "H -2.075 3.272 -2.226", "H -1.683 -0.367 2.329", "H 4.161 -1.655 0.123", "H 2.612 -1.639 0.347", "H 3.017 0.393 -0.128", "H 2.116 1.618 -0.541", "H 1.231 0.719 0.940", "H -0.286 1.397 0.529"], "intermediate 2": ["N -2.131 0.012 -1.585", "Si -0.813 -0.859 -0.884", "N -0.927 -2.570 -0.463", "N 0.803 -0.160 -0.853", "N -0.357 -1.468 -2.812", "O 0.520 -1.218 2.731", "C 0.833 3.771 1.986", "C 0.499 2.321 1.781", "O 1.287 1.408 2.040", "O -0.700 2.116 1.281", "O -1.237 -0.306 0.735", "O 0.667 2.486 -1.753", "O 1.445 -3.108 0.894", "H -2.209 0.230 -2.573", "H -2.661 0.666 -1.017", "H -1.053 -3.254 -1.207", "H -1.601 -2.781 0.274", "H 1.184 0.017 0.076", "H 1.533 -0.578 -1.426", "H -1.149 -1.927 -3.272", "H 0.423 -2.132 -2.845", "H 0.966 -1.875 2.148", "H 0.899 -0.346 2.492", "H 0.015 4.277 2.520", "H 0.927 4.251 0.998", "H 1.775 3.880 2.536", "H 0.696 1.536 -1.441", "H -0.756 -0.764 1.457", "H -0.896 1.113 1.070", "H 0.116 2.933 -1.094", "H -0.090 -0.679 -3.407", "H 1.390 -4.007 1.251", "H 0.602 -2.984 0.363"], "intermediate 3": ["N 0.656 1.793 -0.385", "Si -0.644 0.897 0.457", "N -1.989 1.736 1.129", "N -1.616 0.912 -1.324", "N -0.592 -0.853 0.307", "O 2.664 -0.446 1.923", "C 2.512 -1.372 -3.499", "C 1.604 -0.420 -2.769", "O 2.154 0.154 -1.726", "O 0.439 -0.206 -3.121", "O -1.128 -0.785 3.837", "O 0.237 0.806 1.988", "O -2.747 -1.867 1.750", "H 1.317 2.249 0.244", "H 0.353 2.497 -1.062", "H -2.844 1.962 0.632", "H -2.086 1.866 2.132", "H -0.996 0.549 -2.066", "H -1.916 1.847 -1.613", "H -0.624 -1.261 -0.625", "H 0.153 -1.313 0.830", "H 1.784 0.004 1.974", "H -2.712 -2.833 1.674", "H 2.783 -2.199 -2.823", "H 2.021 -1.772 -4.394", "H 3.445 -0.858 -3.776", "H 1.495 0.826 -1.200", "H -1.761 -1.235 3.239", "H -0.612 -0.213 3.224", "H 2.747 -0.919 2.764", "H 0.368 1.660 2.425", "H -2.004 -1.534 1.165", "H -2.457 0.327 -1.313"], "saddle 3": ["N -1.348 1.349 0.943", "Si -0.732 -0.508 0.319", "N 0.021 -0.618 1.956", "N -0.174 -2.119 -0.294", "N -2.424 -0.869 0.063", "O -2.965 -0.378 -2.663", "C 3.603 2.516 1.983", "C 2.245 1.860 1.955", "O 2.269 0.556 1.976", "O 1.196 2.520 1.918", "O 0.158 0.398 -0.773", "O -0.907 -2.343 -2.929", "O 1.341 -0.795 -3.037", "H -0.525 1.884 1.262", "H -1.774 1.874 0.175", "H -0.507 -0.198 2.725", "H 0.236 -1.578 2.233", "H -0.527 -2.916 0.241", "H -0.679 -2.329 -1.942", "H 0.610 -0.080 -1.501", "H -2.791 -0.456 -1.684", "H -2.024 1.346 1.713", "H -2.631 0.499 -2.906", "H 3.513 3.608 1.942", "H 4.201 2.157 1.131", "H 4.133 2.220 2.902", "H -3.140 -0.379 0.596", "H 0.842 -2.227 -0.324", "H 1.324 -0.145 -3.756", "H 0.539 -1.361 -3.179", "H 1.238 0.062 1.963", "H -1.642 -1.697 -2.998", "H -2.678 -1.854 -0.011"], "intermediate 4": ["N -1.392 2.423 -0.339", "Si -0.068 1.513 -1.032", "N -1.291 0.043 -1.457", "N 1.170 2.983 -0.555", "N 0.420 1.616 -2.673", "O 0.796 0.566 0.033", "C 0.422 -4.327 -0.314", "C 0.295 -2.854 -0.652", "O 0.479 -2.023 0.300", "O 0.017 -2.498 -1.826", "O -1.716 1.718 2.435", "O 0.883 0.648 2.793", "O 0.805 -2.175 2.946", "H -2.334 2.216 -0.670", "H -1.299 3.435 -0.265", "H -0.792 -0.833 -1.719", "H -1.876 -0.204 -0.652", "H 0.983 3.865 -1.044", "H 2.142 2.732 -0.760", "H 0.057 1.019 -3.410", "H 1.107 2.275 -3.027", "H 1.134 3.189 0.448", "H 0.635 -0.422 0.057", "H 1.432 -4.526 0.078", "H -0.292 -4.582 0.485", "H 0.236 -4.963 -1.189", "H 0.664 -2.246 1.963", "H -0.850 1.324 2.678", "H -1.604 1.953 1.480", "H 0.933 0.713 1.811", "H -1.936 0.267 -2.221", "H 0.847 -0.322 2.955", "H -0.008 -2.521 3.343"], "intermediate 5": ["N 2.376 -0.186 0.849", "Si 0.706 -0.414 1.327", "N 0.126 -0.230 2.932", "N 1.094 -2.328 1.687", "N 0.317 1.449 0.930", "O 0.623 1.668 -2.154", "C -3.792 2.029 -1.536", "C -2.647 1.453 -0.722", "O -1.875 0.626 -1.314", "O -2.494 1.810 0.476", "O -0.319 -0.954 0.124", "O 0.495 -2.574 -1.900", "O 2.404 -0.491 -1.977", "H 2.761 0.755 0.922", "H 3.075 -0.841 1.196", "H -0.250 0.639 3.298", "H 0.093 -0.975 3.620", "H 1.751 -2.481 2.458", "H 0.239 -2.842 1.920", "H 0.746 2.104 1.591", "H 0.640 1.711 -0.012", "H 2.450 -0.404 -0.987", "H -0.259 1.289 -1.961", "H -3.378 2.602 -2.382", "H -4.434 2.684 -0.933", "H -4.392 1.211 -1.963", "H -0.897 -0.305 -0.375", "H 1.490 -2.793 0.864", "H 1.829 -1.277 -2.102", "H 0.162 -2.059 -1.121", "H 0.834 -3.402 -1.528", "H -0.709 1.628 0.925", "H 1.236 0.896 -2.155"], "saddle 4": ["N 2.292 -0.592 0.994", "Si 0.690 -0.333 1.544", "N 0.407 -0.582 3.192", "N 0.629 1.515 1.278", "N 0.954 -3.258 1.319", "O 0.992 1.960 -1.495", "C -3.567 2.234 -1.712", "C -2.401 1.330 -1.359", "O -1.536 1.107 -2.261", "O -2.340 0.849 -0.189", "O -0.551 -0.802 0.611", "O -0.311 -1.377 -2.139", "O 2.338 -0.480 -1.880", "H 2.977 0.142 1.183", "H 2.687 -1.508 1.198", "H -0.499 -0.890 3.537", "H 1.161 -0.825 3.829", "H 1.336 2.020 1.825", "H 0.778 1.763 0.267", "H 1.049 -3.593 0.358", "H 1.551 -3.857 1.895", "H 2.375 -0.575 -0.897", "H 0.100 1.676 -1.801", "H -4.282 2.325 -0.885", "H -4.078 1.838 -2.604", "H -3.182 3.231 -1.977", "H -1.229 -0.120 0.260", "H -0.279 1.910 1.550", "H 1.465 -0.873 -2.109", "H -0.333 -1.470 -1.165", "H -0.747 -0.498 -2.262", "H -0.009 -3.455 1.599", "H 1.565 1.187 -1.705"], "the products' complex": ["N -2.425 1.389 -1.312", "Si -0.753 1.281 -0.965", "N -0.728 3.259 -0.721", "N -0.828 -0.647 -1.145", "N -2.648 -1.780 0.857", "O 0.368 1.447 -2.190", "C 1.615 -3.254 1.902", "C 1.300 -1.998 1.109", "O 0.698 -1.055 1.700", "O 1.619 -1.971 -0.119", "O 2.696 0.233 -1.343", "O -0.101 1.186 0.568", "O 2.473 2.199 0.676", "H -2.949 2.257 -1.365", "H -3.009 0.585 -1.522", "H -1.343 3.583 0.032", "H 0.216 3.576 -0.484", "H -1.511 -1.084 -0.478", "H -1.104 -0.924 -2.091", "H -2.119 -1.788 1.732", "H -3.475 -1.202 1.021", "H 0.083 -1.097 -0.957", "H 1.219 0.972 -2.024", "H 2.534 -3.735 1.537", "H 0.783 -3.965 1.758", "H 1.697 -3.040 2.977", "H 2.855 2.003 1.545", "H 2.322 -0.561 -0.886", "H -2.984 -2.734 0.710", "H 0.174 0.294 0.937", "H -1.000 3.765 -1.569", "H 2.795 0.897 -0.627", "H 1.531 1.909 0.739"], "saddle 5": ["N 1.497 -2.197 2.293", "Si 0.638 -1.389 1.056", "N -0.048 0.147 1.358", "N -0.965 -2.357 1.156", "N 1.039 -1.805 -0.576", "O -2.838 -1.124 -0.605", "C -2.121 2.687 -0.794", "C -0.606 2.823 -0.832", "O -0.040 3.605 -0.030", "O 0.024 2.095 -1.674", "O 2.749 -0.110 0.866", "O -0.808 -0.420 -2.247", "O 2.581 1.510 -1.274", "H 1.042 -2.346 3.192", "H 2.485 -1.997 2.425", "H 0.540 0.975 1.344", "H -0.956 0.357 0.947", "H -1.706 -1.952 0.536", "H -1.352 -2.365 2.106", "H 2.716 0.541 0.112", "H 0.952 -2.795 -0.812", "H -2.157 -0.793 -1.251", "H 2.922 0.422 1.657", "H -2.593 3.606 -0.421", "H -2.525 2.424 -1.781", "H -2.374 1.869 -0.099", "H -3.203 -0.327 -0.193", "H -0.848 -3.340 0.886", "H 1.631 1.800 -1.412", "H -0.567 0.528 -2.086", "H -0.140 -0.926 -1.715", "H 1.939 -1.477 -0.923", "H 3.092 2.330 -1.207"], "intermediate 6": ["N 1.647 -2.669 0.827", "Si 0.443 -1.480 1.175", "N 0.165 -0.800 2.737", "N -0.885 -2.910 1.569", "N -0.585 -0.917 -0.131", "O 2.541 0.247 -1.578", "C -1.759 2.375 -3.050", "C -0.537 2.166 -2.173", "O 0.380 1.404 -2.593", "O -0.525 2.746 -1.043", "O 1.698 -0.126 0.842", "O -2.292 1.207 0.633", "O 0.994 2.346 1.087", "H 1.517 -3.655 1.034", "H 2.633 -2.423 0.838", "H -0.354 -1.287 3.462", "H 0.823 -0.141 3.144", "H -1.000 -3.567 0.790", "H -1.816 -2.528 1.767", "H 2.082 -0.086 -0.097", "H -1.205 -1.595 -0.571", "H 1.736 0.723 -1.936", "H 1.396 0.829 1.019", "H -1.555 2.120 -4.099", "H -2.560 1.714 -2.680", "H -2.124 3.410 -2.974", "H 2.634 -0.547 -2.126", "H -0.621 -3.472 2.385", "H 0.367 2.494 1.812", "H -1.847 1.904 0.113", "H -1.725 0.412 0.440", "H -0.130 -0.382 -0.870", "H 0.462 2.491 0.249"], "saddle 6": ["N 0.526 1.725 0.441", "Si -0.240 0.217 0.693", "N 0.829 -1.096 0.416", "N -1.875 -0.126 0.278", "N -0.425 0.276 2.544", "O -2.451 -2.808 0.932", "C -0.545 1.358 -4.119", "C 0.151 1.025 -2.808", "O -0.376 0.173 -2.040", "O 1.224 1.651 -2.534", "O -1.440 -2.215 3.412", "O 2.927 -0.152 -1.314", "O 3.351 1.421 1.034", "H 0.097 2.549 0.863", "H 0.795 1.926 -0.528", "H 0.423 -1.941 0.017", "H 1.445 -1.355 1.188", "H -2.247 -1.888 0.612", "H -2.088 0.005 -0.712", "H 0.472 0.453 3.013", "H -1.063 1.016 2.865", "H -1.895 -3.392 0.395", "H -1.787 -2.555 2.549", "H -1.067 2.323 -3.999", "H -1.286 0.595 -4.390", "H 0.188 1.479 -4.930", "H -0.793 -0.632 2.924", "H -2.591 0.337 0.841", "H -0.726 -2.823 3.657", "H 2.232 -0.582 -0.758", "H 2.405 0.542 -1.785", "H 2.387 1.621 1.016", "H 3.443 0.870 0.227"]}, "run_times": ["search by a learned potential (OrbMol-v2) plus a model of solvation (33 atoms): 817 s on 32 vCPUs (AMD EPYC).", "convergence of saddles, with the descents to their ends, by B3LYP-D4 in C-PCM water, in PySCF, 10 runs (33 atoms): 149 to 1,024 s each on 8 vCPUs (AMD EPYC, Intel Xeon).", "relaxation of the lowest candidates by B3LYP-D4 in C-PCM water, in PySCF, 11 runs (33 atoms): 58 to 686 s each on 8 vCPUs (AMD EPYC, Intel Xeon).", "vibrations by B3LYP-D4 in C-PCM water, in PySCF, 14 runs (33 atoms): 631 to 1,057 s each on 32 vCPUs (AMD EPYC, Intel Xeon).", "def2-TZVPD single points in PySCF, in four functionals in SMD water, and in ωB97M-V also in C-PCM and a vacuum, 14 runs (33 atoms): 627 to 1,085 s each on 8 vCPUs (AMD EPYC, Intel Xeon).", "search by a learned potential (OrbMol-v2) plus a model of solvation, 4 runs (12 to 20 atoms): 99 to 767 s each on 16 vCPUs (AMD EPYC).", "relaxation of the lowest candidates by B3LYP-D4 in C-PCM water, in PySCF, 5 runs (3 to 20 atoms): 17 to 275 s each on 4 vCPUs (AMD EPYC, Intel Xeon).", "vibrations by B3LYP-D4 in C-PCM water, in PySCF, 4 runs (3 to 13 atoms): 7 to 191 s each on 4 vCPUs (AMD EPYC).", "vibrations by B3LYP-D4 in C-PCM water, in PySCF (20 atoms): 231 s on 16 vCPUs (AMD EPYC).", "search by a learned potential (OrbMol-v2) plus a model of solvation, 2 runs (3 to 4 atoms): 10 to 14 s each on 4 vCPUs (AMD EPYC).", "def2-TZVPD single points in PySCF, in four functionals in SMD water, and in ωB97M-V also in C-PCM and a vacuum, 5 runs (3 to 20 atoms): 14 to 510 s each on 4 vCPUs (AMD EPYC)."]}